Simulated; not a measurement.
{"formula": "RbAuBrCl2", "space_group": "C2/m", "property": "Mössbauer parameters", "of": {"nucleus": "197Au"}, "method": {"name": "r²SCAN+rVV10", "program": "our DFT code", "known_error": "Those of linear gold(I) were 11 to 38% too small, and those of square-planar gold(III) up to 1.9 mm/s off, most of all where the measured one is near zero."}, "notes": ["Spin–orbit coupling is left out, which can move the gradients at and beside Au. In our tests it moved some heavy elements' by next to nothing, and Bi's in Bi₂Se₃ by over half."], "caution": "The crystal's structure or ground state is in some doubt; see the notes after the results.", "structure": {"cell": {"a": 12.318, "b": 7.006, "c": 7.819, "beta": 117.89}, "sites": [["Rb", "4i", 0.2274, 0, 0.7112], ["Au", "2a", 0, 0, 0], ["Au", "2d", 0, 0.5, 0.5], ["Br", "4i", 0.223, 0, 0.1486], ["Cl", "8j", 0.0335, 0.2647, 0.3179]], "relaxed_in": "r²SCAN+rVV10", "starting_structure": "a calculated one, made by putting other elements into a structure from the Materials Project or the Crystallography Open Database and relaxing it with the learned potential PET-OMat"}, "values": {"sites": {"Au1": {"isomer_shift_mm_per_s": null, "quadrupole_splitting_mm_per_s": -3.54, "Vzz_1e21_V_per_m2": -33.3, "asymmetry": 0.1, "Vzz_axis": "towards a neighbouring Br"}, "Au2": {"isomer_shift_mm_per_s": null, "quadrupole_splitting_mm_per_s": 0.25, "Vzz_1e21_V_per_m2": 2.28, "asymmetry": 0.52, "Vzz_axis": "at 72° to its shortest bond (to Cl)"}}}, "ground_state": {"method": "r²SCAN+rVV10", "program": "our DFT code", "energy_above_hull_meV_per_atom": 10, "magnetic_order": "none"}, "repeats": [{"of": "a Mössbauer calculation", "report": ["Where the record gives no value, any figure that this repeat has for it isn't a value either.", "Mössbauer parameters of ¹⁹⁷Au, by VASP in r²SCAN+rVV10, for the crystal at rest and without moments. Every atom is held where it was in our DFT code's calculation of the quadrupole splitting.", "Au1: quadrupole splitting −4.72 mm/s, from Vzz = −44.5 towards a neighbouring Br and η = 0.04.", "Au2: quadrupole splitting +2.03 mm/s, from Vzz = +19.1 at 88° to its shortest bond (to Cl) and η = 0.03.", "The isomer shift isn't repeated, since VASP gives no density at a nucleus.", "Vzz is in 10²¹ V/m², and the splitting is for Q = +547 mb.", "Spin–orbit coupling is left out, which can move the gradients at and beside Au.", "The number of sites follows from the structure, which the repeat holds, so it isn't checked.", "In our repeats of about 150 crystals, VASP's gradients of over 10²¹ V/m² at Os to Hg differed in size from those of our DFT code by a median 19%, and were the larger four times in five."]}], "notes_on_the_results": {"notes": ["The parameters are for atoms at rest. Velocities are for the γ ray of 77.3 keV. The splitting has the sign of eQVzz, for the ground level's tabulated quadrupole moment Q of +547 mb (Stone, IAEA, INDC(NDS)-0833, 2021). A site's number counts its element's sites in the structure's order.", "At Au1 the isomer shift comes out as −0.44 mm/s.", "At Au2 the isomer shift comes out as −0.11 mm/s.", "By Löwdin's projections in our DFT code, Au1's d orbitals hold 9.65 electrons, and dxy + dx²−y² − (dxz + dyz)/2 − dz² is +0.21, with z along the axis of Vzz; Au2's d orbitals hold 9.32 electrons, and dxy + dx²−y² − (dxz + dyz)/2 − dz² is −0.37, with z along the axis of Vzz. These counts move charge from anions to cations, so they compare only between sites with like neighbours, and to about 0.03 electron. A positive imbalance makes Vzz more positive, but uneven p orbitals, which aren't counted, often outweigh it.", "The isomer shift is against a source in Pt, from the density at the nucleus by a straight line that is fitted to the measured shifts of 12 sites. It misses those by nearly a fifth of their range, so the shift isn't given as a value.", "The remaining notes are on the crystal's structure and ground state.", "In our tests on compounds of Rh, Ir, Pd, Pt or Au with oxygen or a halogen, so narrow a gap in r²SCAN+rVV10 was typically 45 to 65% narrower than HSE06's, which may itself be too wide."]}, "run_times": {"this_property": ["Our DFT code, r²SCAN+rVV10 single point with electric field gradients (10 atoms, 135 k-points): 18 s on 4 vCPUs (Intel Xeon).", "Our DFT code, r²SCAN+rVV10 single point (10 atoms, 135 k-points): 14 s on 16 vCPUs (Intel Xeon).", "Together these used 4.9 vCPU-minutes."]}}